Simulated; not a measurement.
{"series": "desorption of a group V dimer, as the top layers change (reaction: 2 Sb (top layer) → Sb₂(g) + a dimer vacancy; crystal: Si; face: (001)-2×1; cover of the other sites: none; at the two atoms of one dimer (bare Sb and bare Sb))", "what_changes": "the top layers", "about": "These values are gathered from the members' own records, and the series may have further members that aren't given here. A pair of members is compared in the methods that have both. The methods disagree on it if two put it in opposite orders, each by more than any stated margin, and it's otherwise too close to tell if one is within that margin. Signs are counted likewise. A percentage is null where the mean size is within the margin. Agreement between methods doesn't show that they're right.", "quantities": [{"quantity": "the reaction energy, in eV", "methods_and_checks": ["Plane-wave PAW DFT on slabs in the DFT code, with no zero-point terms. A learned potential proposed the structures, r²SCAN+rVV10 converged them, and any other method is a single point on those. This sort of step hasn't been checked against measurements. Where 17 of our saddles' energies from the gas were set against experiments, mostly for small molecules on silicon and metals, r²SCAN+rVV10 was off by 0.38 eV on average (70% of their mean size), and too low in 16. On the same structures the error was 0.30 eV (55%) in rev-vdW-DF2, 0.28 eV (51%) in RPBE. RPBE has no dispersion term, so can put a state that dispersion binds, as it does a large adsorbed molecule, far too high. The methods' agreement is therefore also counted without it."], "members": [{"member": "one whole layer of the element that leaves", "note": "Its own record lists a doubt.", "r²SCAN+rVV10": 4.97, "HSE06-D3(BJ)": 5.84, "rev-vdW-DF2": 4.28, "RPBE": 3.15, "ωB97M-V": 5.62}, {"member": "the crystal's own", "note": "Its own record lists a doubt. The program warned of one of its states in RPBE.", "r²SCAN+rVV10": 5.68, "HSE06-D3(BJ)": 6.42, "rev-vdW-DF2": 5.21, "RPBE": 4.42}], "agreement": {"margin": 0.03, "all methods but RPBE": {"on_each_member's_sign": {"agree": 2, "disagree": 0}, "on_each_pair's_order": {"agree": 1, "disagree": 0}}, "all methods": {"on_each_member's_sign": {"agree": 2, "disagree": 0}, "on_each_pair's_order": {"agree": 1, "disagree": 0}}, "HSE06-D3(BJ) against r²SCAN+rVV10": {"on_each_member's_sign": {"agree": 2, "disagree": 0}, "on_each_pair's_order": {"agree": 1, "disagree": 0}, "mean_difference": 0.805, "mean_absolute_difference_as_percent_of_the_mean_size": 15.1, "mean_absolute_difference_in_changes_between_members_as_percent_of_their_mean_size": 18.3}, "rev-vdW-DF2 against r²SCAN+rVV10": {"on_each_member's_sign": {"agree": 2, "disagree": 0}, "on_each_pair's_order": {"agree": 1, "disagree": 0}, "mean_difference": -0.58, "mean_absolute_difference_as_percent_of_the_mean_size": 10.9, "mean_absolute_difference_in_changes_between_members_as_percent_of_their_mean_size": 31.0}, "RPBE against r²SCAN+rVV10": {"on_each_member's_sign": {"agree": 2, "disagree": 0}, "on_each_pair's_order": {"agree": 1, "disagree": 0}, "mean_difference": -1.54, "mean_absolute_difference_as_percent_of_the_mean_size": 28.9, "mean_absolute_difference_in_changes_between_members_as_percent_of_their_mean_size": 78.9}}}]}